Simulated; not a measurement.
{"step": "cyclo[C(C(CH)(CH3))CHCHC(CH3)CHCH]* + O* → cyclo[C(C(CH)(CH3))CHCHC(CH2)CHCH]* + OH*", "face": "Ru(10-11)", "about": "Part of a network of reactions for the thermal atomic layer deposition of Ru on itself. The slab was cut from the crystal at rev-vdW-DF2's lattice (a = 2.711, c = 4.276 Å), and is 6.5 Å thick, with its lowest 50% of atoms held. In rev-vdW-DF2 its surface energy is 10% above that of the lowest face that was tried, (0001). In rev-vdW-DF2's tests of this slab with Cl, CO and an adatom, a finer k-mesh than the energies' moved an energy of adsorption by up to 0.02 eV (1.0%), a wider cell (where the site was the same) by 0.008 eV (0.4%), and more held layers by 0.09 eV (4.8%), where the percentages are of those energies' mean size.", "method": "Plane-wave PAW DFT in our DFT code. rev-vdW-DF2 made the structures and vibrations, from starts that learned potentials proposed, and r²SCAN+rVV10, optB88-vdW and RPBE are single points on those structures. optB88-vdW is close kin to rev-vdW-DF2, so their agreement shows little, and RPBE has no dispersion, so it binds large fragments too weakly. A star marks what is adsorbed. Each fragment is alone in its cell on a clean face, where a film that grows is crowded and rough. Energies are electronic, with no zero-point energy unless they say so. The slab is Ru96, with its lowest 48 atoms held, in a cell of 1.59 nm² by 25 Å, with a dipole correction. Its k-mesh is 2×2 shifted for structures and 2×2 shifted for energies, which are extrapolated from a Gaussian smearing of 0.2 eV. Each energy had a search for lower electronic states. rev-vdW-DF2's also tested for a magnet, and the other methods have spin only where it found one. Wavenumbers are with the slab held still, so by the reduced mass the stretch of a bond to one of its atoms is too low, by up to about half where that atom is much the lighter. Reactants and products are each at their lowest found, and apart, from runs that aren't among those timed here. Atoms count as bonded within 1.22 times the sum of their covalent radii plus 0.1 Å, and hollows of different stacking aren't told apart.", "search": "The learned potential PET-MAD began 18 scans and 40 guesses with the bonds half made, and refined the lowest, which it also tried at 24 other places. Another learned potential climbed from 32 copies of the lowest tops. DFT tried 3 of the lowest paths, and a lower one may exist. Moves between sites and conformers are taken to be faster than the step. One calculator jumped between all these structures, which is the likely cause of any warning on its trajectory's energy.", "known_errors": ["Against 15 barriers of small molecules on Ru, Rh, Ir and NiAl, derived from measurements (three are those of functionals that match molecular beams, one of them RPBE), the mean absolute error was 0.41 eV (46% of the mean size) in rev-vdW-DF2, 0.50 (55%) in r²SCAN+rVV10, 0.35 (39%) in optB88-vdW and 0.16 (18%) in RPBE. On average rev-vdW-DF2 put the 7 from the gas 0.56 eV (77%) too low, the 5 splittings on the surface 0.29 eV (31%) too low and the 3 recombinations 0.28 eV (22%) too high. In rev-vdW-DF2, 29 differences between them of over 0.2 eV (0.87 on average) were 58% off, and 86% had the right sign. So rev-vdW-DF2 missed our pass mark (0.2 eV and 25%, with differences under 50% off and 85% right in sign). RPBE met it. Trends between faces are barely tested. No measured case had a halogen, a precursor or a large ligand, or was on Mo or a silicide.", "A random 162 steps were searched again on PET-MAD alone, about three times as hard and from another seed. In rev-vdW-DF2 its top was over 0.1 eV lower (about 14% of a typical barrier) in 24, and that much higher in 11. Only 10 of the lower ones were converged saddles that lead to the products, and those were at most 0.5 eV lower.", "As a test of the program alone, VASP made r²SCAN+rVV10 single points on the same structures for 1099 steps of smaller fragments without spin. Its barriers differed from our DFT code's by a mean 0.004 eV (0.6% of their mean size), and by at most 0.03."], "outcome": "The top is a saddle that was converged on DFT's forces, with a negative curvature along its mode. DFT relaxations from its two sides gave the structures before and after it. Those could stop at 0.05 eV/Å, so either may be a shelf and no true minimum.", "top_above_the_reactants_eV": {"rev-vdW-DF2": 1.11, "r²SCAN+rVV10": 1.09, "optB88-vdW": 1.29, "RPBE": 1.4, "range": "0.31 eV, 25% of their mean size (0.20 eV without RPBE)"}, "reaction_energy_eV": {"rev-vdW-DF2": 0.03, "r²SCAN+rVV10": -0.08, "optB88-vdW": 0.17, "RPBE": 0.3, "range": "0.38 eV, 262% of their mean size (0.25 eV without RPBE)", "signs": "differ"}, "rates": {"about": "By transition-state theory, at kT/h over the highest in free energy of the top and the two sides, with no tunnelling, diffusion or count of equivalent paths. Where two fragments meet, a constant is per site, and is to be multiplied by both coverages. The adsorbate's atoms vibrate harmonically on a rigid slab, with imaginary modes and those under 50 cm⁻¹ raised to that, which understates the entropy of what is loosely bound.", "°C": [200, 300, 400], "forward": {"rev-vdW-DF2_zero_point_change_to_the_top_eV": -0.22, "rev-vdW-DF2_prefactor_over_the_top_at_300_°C_per_s": "2.3e+12", "log10_rate_constant_per_s": {"rev-vdW-DF2": [2.9, 4.6, 5.8], "r²SCAN+rVV10": [3.0, 4.7, 5.9], "optB88-vdW": [0.9, 2.9, 4.4], "RPBE": [-0.3, 2.0, 3.6], "range": [3.3, 2.7, 2.3], "range_without_RPBE": [2.1, 1.8, 1.5]}}, "backward": {"rev-vdW-DF2_zero_point_change_to_the_top_eV": -0.14, "rev-vdW-DF2_prefactor_over_the_top_at_300_°C_per_s": "3.9e+12", "log10_rate_constant_per_s": {"rev-vdW-DF2": [2.6, 4.4, 5.6], "r²SCAN+rVV10": [1.6, 3.5, 4.9], "optB88-vdW": [2.1, 4.0, 5.3], "RPBE": [2.4, 4.2, 5.5], "range": [1.0, 0.9, 0.7], "range_without_RPBE": [1.0, 0.9, 0.7]}}}, "in_rev-vdW-DF2": {"apart": {"cyclo[C(C(CH)(CH3))CHCHC(CH3)CHCH]*": "C to 2 Ru; C to 1 Ru (×6)", "O*": "O to 3 Ru", "cyclo[C(C(CH)(CH3))CHCHC(CH2)CHCH]*": "C to 3 Ru; C to 1 Ru (×8)", "OH*": "O to 3 Ru"}, "along_the_path": {"before": {"eV_against_the_top_on_the_structures_mesh": -0.8, "parting_C14–H16_Å": 1.15, "forming_H16–O22_Å": 2.37, "bonded": "C to 3 Ru; C to 1 Ru (×7); C to 2 Ru; O to 3 Ru"}, "top": {"eV_against_the_top_on_the_structures_mesh": 0.0, "parting_C14–H16_Å": 1.44, "forming_H16–O22_Å": 1.31, "bonded": "C to 3 Ru; C to 1 Ru (×7); C to 2 Ru; O to 2 Ru"}, "after": {"eV_against_the_top_on_the_structures_mesh": -0.73, "parting_C14–H16_Å": 3.1, "forming_H16–O22_Å": 0.97, "bonded": "C to 3 Ru; C to 1 Ru (×7); C to 2 Ru; O to 3 Ru"}}, "at_the_top": {"bonds_to_the_slab_Å": {"C1–Ru(s)": [2.04, 2.17, 2.44], "C3–Ru(s)": [2.2], "C8–Ru(s)": [2.13], "C9–Ru(s)": [2.42], "C11–Ru(s)": [2.2], "C13–Ru(s)": [2.19], "C14–Ru(s)": [2.31], "C18–Ru(s)": [2.2], "C20–Ru(s)": [2.42, 2.52], "O22–Ru(s)": [2.04, 2.04]}, "own_bonds_Å": {"C1–C3": 1.44, "C3–C4": 1.52, "C3–C8": 1.5, "C8–C9": 1.46, "C9–C11": 1.43, "C11–C13": 1.47, "C13–C14": 1.46, "C13–C18": 1.47, "C8–C20": 1.46, "C18–C20": 1.45}, "bader_charge_e": -1.54, "bader_charges_e": {"C1": -0.39, "C3": -0.07, "C4": 0.03, "C8": -0.09, "C9": -0.1, "C11": -0.11, "C13": -0.08, "C14": -0.22, "C18": -0.11, "C20": -0.15, "O22": -0.93}, "work_function_eV": {"clean": 5.2, "with_it": 4.38}, "d_band_centre_of_the_bonded_atoms_when_clean_eV": -1.37, "largest_move_of_a_slab_atom_Å": 0.17, "wavenumbers_cm-1": "1485i 94 114 119 163 178 218 246 276 291 306 332 335 351 371 430 446 464 505 516 550 562 568 630 636 652 712 723 740 746 823 847 857 904 926 951 979 1003 1018 1056 1086 1126 1177 1179 1228 1260 1279 1296 1320 1343 1352 1362 1408 1422 1428 1432 2739 2746 2910 2964 2987 3020 3031 3045 3047 3061", "structure_Å": "C1 0.00 0.00 1.45; H2 -0.24 -0.92 2.05; C3 1.00 0.87 2.03; C4 1.79 0.40 3.23; H5 2.80 0.83 3.26; H6 1.27 0.70 4.16; H7 1.90 -0.69 3.23; C8 0.88 2.35 1.81; C9 -0.39 3.05 1.97; H10 -1.24 2.43 2.28; C11 -0.48 4.46 2.13; H12 -1.32 4.87 2.69; C13 0.73 5.29 2.04; C14 0.66 6.69 2.45; H15 -0.25 6.95 3.00; H16 0.71 7.90 1.67; H17 1.58 7.04 2.95; C18 2.03 4.61 1.91; H19 2.89 5.11 2.38; C20 2.08 3.17 1.79; H21 3.04 2.69 2.11; O22 0.90 9.15 1.35; Ru(s) -0.94 0.51 -0.29; Ru(s) 1.66 0.12 0.07; Ru(s) -0.12 -1.97 0.01; Ru(s) 0.79 2.59 -0.30; Ru(s) -1.26 4.28 0.08; Ru(s) 0.53 6.41 0.16; Ru(s) 2.53 4.72 -0.23; Ru(s) 3.45 2.22 0.03; Ru(s) -0.31 8.89 -0.28; Ru(s) 2.28 8.49 -0.01"}}, "notes": ["Whatever has over nine atoms other than H is in a wider cell than the rest. Each energy is taken against its own cell's clean slab."], "run_times": ["a search for a fragment's poses with the learned potential PET-MAD (117 atoms): 810 s on 16 vCPUs (Intel Xeon).", "a search for a step's saddles with the learned potential PET-MAD (118 atoms): 2,191 s on 16 vCPUs (AMD EPYC).", "rev-vdW-DF2 search for a saddle and its ends in our DFT code, with the learned potential PET-MAD choosing the steps (118 atoms): 1,427 s on 16 vCPUs (AMD EPYC).", "rev-vdW-DF2 relaxation of a slab in our DFT code (96 atoms): 107 s on 16 vCPUs (Intel Xeon).", "rev-vdW-DF2 single point on a slab in our DFT code, with a search for lower electronic states, 3 runs (96 to 118 atoms): 45 to 569 s each on 16 vCPUs (AMD EPYC, Intel Xeon).", "r²SCAN+rVV10 single point on a slab in our DFT code, with a search for lower electronic states, 2 runs (96 to 118 atoms): 422 to 514 s each on 16 vCPUs (Intel Xeon).", "optB88-vdW single point on a slab in our DFT code, with a search for lower electronic states, 2 runs (96 to 118 atoms): 58 to 120 s each on 16 vCPUs (AMD EPYC, Intel Xeon).", "RPBE single point on a slab in our DFT code, with a search for lower electronic states, 2 runs (96 to 118 atoms): 39 to 62 s each on 16 vCPUs (AMD EPYC).", "searches for saddles and their ends with a learned potential, and not DFT (118 atoms): 18 s on one shared H100.", "rev-vdW-DF2 force constants of an adsorbate by finite differences in our DFT code, 4 runs (118 atoms): 1,162 to 2,960 s each on 16 vCPUs (AMD EPYC, Intel Xeon)."]}